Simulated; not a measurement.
{"formula": "LiGaSi2O6", "space_group": "C2/c", "property": "Seebeck coefficient against doping and temperature", "of": {"carriers": "holes"}, "method": {"name": "Boltzmann equation at a constant relaxation time, on r²SCAN's bands with spin–orbit coupling", "program": "The DFT code and BoltzTraP2 26.3.1", "known_error": "In our only tests with gaps over 1 eV in r²SCAN, on three oxides and TiCoSb, whose gaps reach 2.2 eV, it fell short of all 14 measured coefficients, typically by a third."}, "notes": ["BoltzTraP2 interpolated the bands from 178 k-points that symmetry leaves distinct, and misses further points near the edges by about 1 meV.", "Each mass is that of one parabolic band with as many holes and the same conductivity or Seebeck coefficient.", "The values without an axis are for grains of all orientations side by side. In so low a symmetry the axes are the conductivity's principal ones, which are found anew at each doping and temperature.", "While one sign of carrier conducts, the coefficient depends on how the relaxation time changes with energy, and not on its length. The second set of values has scattering in proportion to the density of states, which in doped crystals missed measurements by more, nearly always falling short, and sometimes had the wrong sign.", "Doping only moves the Fermi level in the static crystal's bands, which is crude at 10²¹ per cm³. Phonon drag and polarons are left out, and whether the crystal can be so doped or so heated isn't calculated.", "The remaining notes are on the crystal's structure and ground state.", "The gap in r²SCAN is typically 20 to 30% too narrow, by our tests."], "caution": "Some of these results are doubtful; see the notes after them.", "values": {"net_doping_per_cm3": [1e+18, 1e+19, 1e+20, 1e+21], "seebeck_coefficient_microvolt_per_K": {"300 K": [730, 532, 335, 144], "600 K": [798, 600, 402, 206], "900 K": [839, 640, 442, 245]}, "seebeck_coefficient_with_scattering_by_density_of_states_microvolt_per_K": {"300 K": [695, 497, 303, 129], "600 K": [765, 567, 369, 172], "900 K": [801, 602, 404, 205]}, "seebeck_coefficient_by_axis_microvolt_per_K": {"best conducting": {"300 K": [748, 550, 353, 160], "600 K": [810, 611, 413, 214], "900 K": [842, 643, 445, 246]}, "second": {"300 K": [718, 520, 322, 126], "600 K": [778, 580, 382, 185], "900 K": [819, 620, 422, 225]}, "third": {"300 K": [666, 468, 272, 106], "600 K": [838, 640, 445, 278], "900 K": [928, 730, 533, 342]}}, "conductivity_over_relaxation_time_1e18_per_ohm_m_s": {"300 K": [0.0066, 0.066, 0.65, 6.2], "600 K": [0.0055, 0.055, 0.54, 5.2], "900 K": [0.0043, 0.043, 0.43, 4.1]}, "conductivity_over_relaxation_time_by_axis_1e18_per_ohm_m_s": {"best conducting": {"300 K": [0.0097, 0.097, 0.97, 10], "600 K": [0.0092, 0.092, 0.91, 9.0], "900 K": [0.0075, 0.075, 0.74, 7.1]}, "second": {"300 K": [0.009, 0.09, 0.89, 8.0], "600 K": [0.0066, 0.065, 0.65, 5.9], "900 K": [0.0047, 0.047, 0.46, 4.3]}, "third": {"300 K": [0.001, 0.01, 0.096, 0.6], "600 K": [0.00071, 0.0071, 0.07, 0.66], "900 K": [0.00078, 0.0078, 0.078, 0.79]}}, "fermi_level_below_the_valence_band_top_eV": {"300 K": [-0.16, -0.1, -0.04, 0.04], "600 K": [-0.37, -0.25, -0.13, 0.0], "900 K": [-0.61, -0.43, -0.25, -0.06]}, "conductivity_mass_in_electron_masses": {"300 K": [4.3, 4.3, 4.3, 4.5], "600 K": [5.1, 5.1, 5.2, 5.4], "900 K": [6.5, 6.5, 6.6, 6.9]}, "seebeck_mass_in_electron_masses": {"300 K": [6.3, 6.3, 6.2, 5.7], "600 K": [5.3, 5.3, 5.3, 5.1], "900 K": [4.8, 4.8, 4.8, 4.7]}, "highest_power_factor_over_relaxation_time_1e10_W_per_m_K2_s": {"300 K": 13, "600 K": 22, "900 K": 25}, "doping_at_that_power_factor_per_cm3": {"300 K": 7e+20, "600 K": 1e+21, "900 K": 1e+21}, "seebeck_coefficient_at_that_power_factor_microvolt_per_K": {"300 K": 168, "600 K": 206, "900 K": 245}, "gap_of_these_bands_eV": 5.39}, "structure": {"cell": {"a": 9.563, "b": 8.594, "c": 5.274, "beta": 110.34}, "sites": [["Li", "4e", 0, 0.243, 0.25], ["Ga", "4e", 0, 0.5987, 0.25], ["Si", "8f", 0.2026, 0.0912, 0.7383], ["O", "8f", 0.114, 0.4159, 0.1444], ["O", "8f", 0.133, 0.2616, 0.6707], ["O", "8f", 0.1432, -0.0034, 0.4537]], "relaxed_in": "r²SCAN", "starting_structure": "a measured one from the Crystallography Open Database"}, "ground_state": {"method": "r²SCAN", "program": "dft", "energy_above_hull_meV_per_atom": 13, "magnetic_order": "none"}, "notes_on_the_results": {"notes": ["The bands have a gap of 5.39 eV, against a gap of 5.38 eV without spin–orbit coupling.", "Within 0.3 eV of their top, the valence bands have maxima at a point near k = (0.02, 0.58, 0) (2 valleys), at a point near k = (0.03, 0.73, −0.08) (2 valleys, 0.15 eV lower), at the zone-boundary point k = (1, 0, 0) (one valley, 0.20 eV lower), at the zone-boundary point k = (1, 0, 0) (one valley, 0.23 eV lower) and further off at other points. Here k is in the reciprocal axes of the conventional cell. Valleys with a barrier of under 15 meV between them count as one.", "The highest power factor is sought among the dopings of 10¹⁷ to 10²¹ per cm³ that give the coefficient the carriers' own sign, and leave the Fermi level within 0.5 eV of the gap. At 600 and 900 K it is still rising at one of those limits."]}, "run_times": {"this_property": ["r²SCAN+SOC single point with band energies, 3 runs (20 atoms, 48 k-points): from 18 s (bands at 42 k-points) to 30 s (bands at 116 k-points) on 16 vCPUs (AMD EPYC), summing to 70 s.", "BoltzTraP2, band interpolation and Boltzmann transport (20 atoms, 11 bands, 178 irreducible k-points): 5 s on 4 vCPUs (AMD EPYC).", "BoltzTraP2, band interpolation and search for valleys (20 atoms, 11 bands, 178 irreducible k-points): 3 s on 4 vCPUs (AMD EPYC).", "Together these used 19 vCPU-minutes."]}}